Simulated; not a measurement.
{"formula": "BaAg4Sn", "space_group": "F-43m", "property": "plasma frequency and Fermi velocity", "method": {"name": "r²SCAN", "program": "The DFT code and BoltzTraP2 26.3.1", "known_error": "In our tests on 28 metals, its plasma frequencies missed the measured ones by 13% in the median and were mostly too high, most of all in the magnets Fe and FeSn, at 1.7 and 2.6 times the measured."}, "notes": ["BoltzTraP2 interpolated the bands from 897 irreducible k-points. The sums over the Fermi surface are at 300 K, without spin–orbit coupling. The plasma frequency is Drude's, unscreened. All electrons are taken to have one mean free path λ, which isn't calculated. Correlations that make electrons heavier are left out."], "caution": "Some of these results are doubtful; see the notes after them.", "values": {"plasma_frequency_eV": 0.43, "rms_fermi_velocity_1e5_m_per_s": 2.86, "resistivity_times_mean_free_path_1e-16_ohm_m2": 836}, "structure": {"cell": {"a": 8.166}, "sites": [["Ba", "4a", 0, 0, 0], ["Ag", "16e", 0.6246, 0.6246, 0.6246], ["Sn", "4c", 0.25, 0.25, 0.25]], "relaxed_in": "r²SCAN", "starting_structure": "a calculated one from the Alexandria database"}, "ground_state": {"method": "r²SCAN", "program": "dft", "energy_above_hull_meV_per_atom": 91, "magnetic_order": "none"}, "notes_on_the_results": {"notes": ["On their own k-mesh, these sums have 0.020 states per eV and atom at the Fermi level.", "In this method it has few carriers, whose number rests on a slight overlap of the bands, so these figures are only rough.", "The remaining notes are on the crystal's structure and ground state.", "The ground state's bands, in r²SCAN, touch or overlap only slightly, and that functional can close a real gap."]}, "run_times": {"this_property": ["r²SCAN single point with band energies, 3 runs (6 atoms, 6×6×6 k-mesh): from 9 s (bands at 29 k-points) to 23 s (bands at 145 k-points) on 4 vCPUs (AMD EPYC), summing to 46 s.", "r²SCAN single point with band energies, 6 runs (6 atoms, 6×6×6 k-mesh): from 9 s (bands at 364 k-points) to 20 s (bands at 320 k-points) on 16 vCPUs (AMD EPYC), summing to 92 s.", "BoltzTraP2, band interpolation and Boltzmann transport, 5 runs (6 atoms, 2 bands): from 5 s (145 irreducible k-points) to 15 s (897 irreducible k-points) on 4 vCPUs (AMD EPYC), summing to 37 s.", "Together these used 30 vCPU-minutes."]}}